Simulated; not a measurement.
{"formula": "CdSiN2", "space_group": "I-42d", "property": "infrared spectrum", "method": {"name": "r²SCAN, from the harmonic vibrations at Γ and the Born charges", "program": "dft", "known_error": "In our tests of r²SCAN on 200 measured infrared and Raman lines of 41 crystals, half of the frequencies were within 1.6% and nine in ten within 7%, soft ones worst, but no intensity was compared with a measurement."}, "notes": ["By symmetry, the optical modes are A1 + 3B1, seen in Raman spectra alone; 3B2 + 6E, seen in both Raman and infrared spectra; and 2A2, seen in neither.", "Only a few kinds of bond are examined in naming a mode's motion, so it may also stretch others.", "The lines are at their harmonic, transverse frequencies. Stability away from Γ wasn't calculated. Intensities are areas, averaged over directions and for a mole of the formula as it's written. A relative one has the largest as 100, and is null where symmetry forbids the line. Brackets give the direction of the field that is absorbed. Only the main shares of the kinetic energy are given.", "The remaining notes are on the crystal's structure and ground state.", "The gap in r²SCAN is typically 20 to 30% too narrow, by our tests."], "caution": "Some of these results are doubtful; see the notes after them.", "structure": {"cell": {"a": 4.801, "c": 8.165}, "sites": [["Cd", "4a", 0, 0, 0], ["Si", "4b", 0, 0, 0.5], ["N", "8d", 0.3429, 0.25, 0.125]], "relaxed_in": "r²SCAN", "starting_structure": "a calculated one from the Alexandria database"}, "values": {"infrared_active_lines": 9, "strongest_line_cm-1": 683, "its_intensity_km_per_mol": 1373, "total_intensity_km_per_mol": 4499, "highest_polar_longitudinal_frequency_cm-1": 1004, "lines": [{"frequency_cm-1": 126, "symmetry": "B1", "relative_intensity": null, "raman_active": true, "kinetic_energy": "Cd 99%"}, {"frequency_cm-1": 132, "symmetry": "E (⊥ c)", "relative_intensity": 0, "raman_active": true, "kinetic_energy": "Cd 95%"}, {"frequency_cm-1": 164, "symmetry": "B2 (∥ c)", "relative_intensity": 6, "raman_active": true, "kinetic_energy": "Si 37%, Cd 33%, N 30%"}, {"frequency_cm-1": 239, "symmetry": "E (⊥ c)", "relative_intensity": 16, "raman_active": true, "kinetic_energy": "Si 38%, Cd 33%, N 29%"}, {"frequency_cm-1": 403, "symmetry": "E (⊥ c)", "relative_intensity": 4, "raman_active": true, "kinetic_energy": "N 92%"}, {"frequency_cm-1": 500, "symmetry": "E (⊥ c)", "relative_intensity": 18, "raman_active": true, "kinetic_energy": "Si 69%, N 30%"}, {"frequency_cm-1": 517, "symmetry": "B2 (∥ c)", "relative_intensity": 40, "raman_active": true, "kinetic_energy": "N 74%, Si 25%"}, {"frequency_cm-1": 519, "symmetry": "A2", "relative_intensity": null, "raman_active": false, "kinetic_energy": "N 100%"}, {"frequency_cm-1": 561, "symmetry": "B1", "relative_intensity": null, "raman_active": true, "kinetic_energy": "Si 63%, N 36%"}, {"frequency_cm-1": 587, "symmetry": "A1", "relative_intensity": null, "raman_active": true, "kinetic_energy": "N 100%"}, {"frequency_cm-1": 661, "symmetry": "B1", "relative_intensity": null, "raman_active": true, "kinetic_energy": "N 64%, Si 36%", "motion": "stretches Si–N"}, {"frequency_cm-1": 683, "symmetry": "E (⊥ c)", "relative_intensity": 100, "raman_active": true, "kinetic_energy": "Si 54%, N 46%", "motion": "stretches Si–N"}, {"frequency_cm-1": 893, "symmetry": "E (⊥ c)", "relative_intensity": 86, "raman_active": true, "kinetic_energy": "N 81%, Si 19%", "motion": "stretches Si–N"}, {"frequency_cm-1": 899, "symmetry": "B2 (∥ c)", "relative_intensity": 58, "raman_active": true, "kinetic_energy": "N 79%, Si 21%", "motion": "stretches Si–N"}, {"frequency_cm-1": 921, "symmetry": "A2", "relative_intensity": null, "raman_active": false, "kinetic_energy": "N 100%", "motion": "stretches Si–N"}]}, "ground_state": {"method": "r²SCAN", "program": "dft", "energy_above_hull_meV_per_atom": 23, "magnetic_order": "none"}, "notes_on_the_results": {"notes": ["The second strongest line, at 893 cm⁻¹, is 86% as strong as the strongest, so a small error could make them change places.", "The Born charges, as means over directions and each element's atoms, are 2.23 for Cd, 3.25 for Si and −2.74 for N. A line's dipole needn't follow from the mean Born charges, since their principal values run from −3.47 to −2.17 for N.", "The remaining notes are on the crystal's structure and ground state.", "Another structure of this formula, one from the Materials Project in space group Pna2_1, lies 6 meV per atom below the crystal."]}, "run_times": {"this_property": ["r²SCAN DFPT Γ-point phonons, permittivity and Born charges with their ground state (8 atoms, 144 k-points, further k-points of its own for the field's response): 13 s on 16 vCPUs (AMD EPYC)."]}}